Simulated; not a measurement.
{"formula": "Rb2LiAsS4", "space_group": "Fddd", "property": "band gap", "method": {"name": "HSE06, without phonons or spin–orbit coupling, but for the values that name the coupling", "program": "dft", "known_error": "In our tests on 150 semiconductors to which it gave 1 to 4 eV, HSE06 missed the measured gap by 0.3 eV on average, and was up to about 1 eV too narrow in ionic ones."}, "notes": ["HSE06's band edges were sought on its k-mesh, at points where the ground state's bands lie at or near their edges, and where its own levels pointed to a narrower gap. So a place that symmetry doesn't fix is usually taken from those bands, and is only rough.", "Coordinates of k are in the reciprocal axes of the conventional cell."], "values": {"band_gap_eV": 3.24, "gap_type": "indirect, but nearly direct", "valence_top_at": "Γ", "conduction_bottom_at": "near k = (0.47, 0, 0)", "least_direct_gap_eV": 3.26, "least_direct_gap_at": "near k = (0.5, 0.08, 0)", "band_gap_with_spin_orbit_eV": 3.25}, "structure": {"origin_choice": 2, "cell": {"a": 5.771, "b": 13.046, "c": 23.692}, "sites": [["Rb", "16g", 0.125, 0.125, 0.3033], ["Li", "8a", 0.125, 0.125, 0.125], ["As", "8b", 0.125, 0.125, 0.625], ["S", "32h", 0.0941, 0.2778, 0.8233]], "relaxed_in": "r²SCAN+rVV10", "starting_structure": "a calculated one from the Alexandria database"}, "ground_state": {"method": "r²SCAN+rVV10", "program": "dft", "energy_above_hull_meV_per_atom": 31, "band_gap_eV": 2.41, "magnetic_order": "none"}, "notes_on_the_results": {"notes": ["The gap with spin–orbit coupling is HSE06's, plus the 0.01 eV that the coupling adds to the gap in r²SCAN on this structure."]}, "run_times": {"this_property": ["HSE06 single point with band energies (16 atoms, 30 k-points, bands at 6 k-points): 31 s on 16 vCPUs (Intel Xeon).", "r²SCAN single point, 2 runs (16 atoms): 12 s (20 k-points) and 13 s (120 k-points) on 4 vCPUs.", "r²SCAN single point with band energies, 3 runs (16 atoms, 20 k-points): from 7 s (bands at 45 k-points) to 11 s (bands at 29 k-points) on 16 vCPUs, summing to 27 s.", "r²SCAN+SOC single point with band energies (16 atoms, 20 k-points, with a search for the band edges over many further k-points): 11 s on 16 vCPUs (AMD EPYC).", "Together these used 20 vCPU-minutes.", "Of these, the runs added for a study of the band edges with spin–orbit coupling (methods run: r²SCAN, r²SCAN+SOC) used 12 vCPU-minutes.", "A calculation may also rest on runs that weren't added for it."]}}